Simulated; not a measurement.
{"material": "amorphous Si₇₄H₂₆ at 2.096 g/cm³", "nominal_atomic_percent": {"H": 26.0, "Si": 74.0}, "how_its_cells_were_made": "Learned potentials (NEPs) cooled 6 melts of about 123 atoms (starting temperature 2000 to 2300 K) at 4.7 to 81 K/ps, at the stated density. Of several coolings of each, the amorphous one of lowest energy was annealed by the learned potential PET-MAD. The amorphous ones were 6 from NEP89. VASP, in r²SCAN+rVV10 without spin, then relaxed each glass's atoms at 0 K. Springs hindered gas molecules from forming while it was hot. The density is an input. So fast a quench leaves far more dangling bonds than a real film has, and the composition may really crystallise or unmix.", "cell": "Number 1 of 6. One cell's values scatter about the glass's.", "atoms_in_the_cell": {"H": 32, "Si": 91}, "structure": {"method": "A learned potential's quench, last relaxed in r²SCAN+rVV10 by our DFT code.", "cubic_cell_side_angstrom": 12.704, "positions_angstrom": {"H": [[6.5, 3.73, 7.82], [12.05, 1.83, 1.36], [2.83, 1.88, 2.7], [7.86, 3.63, 2.97], [10.62, 3.7, 1.75], [9.37, 2.74, 5.82], [7.6, 5.33, 5.26], [3.94, 4.89, 2.15], [5.58, 7.5, 3.21], [4.34, 6.72, 5.54], [9.87, 0.99, 4.37], [5.62, 4.03, 3.76], [4.05, 0.07, 4.35], [8.44, 4.48, 0.49], [1.05, 3.27, 2.88], [7.72, 1.12, 8.11], [8.81, 12.57, 10.02], [5.75, 6.3, 1.32], [7.75, 6.33, 0.99], [7.99, 12.2, 4.29], [1.98, 0.78, 4.96], [9.24, 1.78, 2.2], [7.3, 0.76, 11.6], [0.64, 4.72, 5.5], [12.25, 3.01, 5.05], [5.64, 7.44, 6.71], [0.3, 0.67, 3.27], [9.09, 6.73, 4.21], [3.83, 2.54, 5.4], [6.21, 2.28, 6.1], [10.66, 4.65, 3.63], [11.83, 12.01, 2.21]], "Si": [[12.18, 0.2, 6.42], [5.32, 1.97, 10.04], [1.08, 12.0, 7.8], [0.94, 4.68, 2.4], [11.45, 3.04, 0.7], [10.12, 2.66, 11.58], [3.38, 9.89, 3.29], [6.43, 8.62, 3.71], [11.25, 5.64, 8.08], [5.03, 3.59, 8.26], [3.83, 9.1, 7.02], [8.76, 7.39, 1.23], [12.06, 6.29, 11.83], [1.13, 7.81, 11.42], [11.63, 5.63, 3.07], [6.61, 10.05, 11.53], [7.88, 9.44, 7.98], [4.99, 9.9, 5.04], [5.69, 11.33, 0.55], [11.71, 3.3, 9.93], [1.69, 2.99, 7.56], [1.13, 6.08, 5.86], [10.16, 12.26, 9.44], [9.02, 1.32, 5.55], [0.09, 9.41, 10.13], [9.55, 8.52, 9.44], [1.69, 10.0, 6.69], [4.56, 5.55, 9.42], [3.14, 7.89, 1.93], [10.39, 6.41, 10.11], [3.59, 3.65, 6.38], [3.22, 7.26, 8.47], [9.83, 9.9, 4.16], [1.31, 10.42, 4.39], [5.83, 3.31, 11.93], [0.46, 4.5, 0.13], [8.32, 9.49, 0.35], [2.65, 0.96, 8.21], [3.42, 0.64, 10.43], [0.26, 8.63, 7.95], [0.97, 11.5, 10.07], [10.38, 6.83, 6.31], [2.95, 5.72, 2.9], [2.1, 10.94, 0.0], [2.19, 3.78, 11.53], [4.72, 6.87, 0.41], [8.36, 5.3, 10.14], [3.25, 8.42, 10.48], [3.14, 10.92, 10.53], [9.39, 10.33, 6.4], [5.65, 2.11, 1.22], [4.46, 10.71, 8.56], [12.08, 7.17, 4.72], [10.72, 8.78, 7.47], [11.5, 1.09, 10.54], [6.89, 7.42, 7.51], [6.53, 2.98, 3.21], [8.11, 3.84, 11.89], [10.99, 6.79, 1.15], [10.76, 3.41, 7.87], [8.29, 5.83, 6.49], [6.75, 1.41, 5.0], [0.79, 12.7, 4.5], [5.18, 12.31, 5.2], [4.64, 0.05, 7.41], [1.01, 6.36, 8.18], [8.58, 11.54, 3.1], [11.91, 8.88, 1.49], [11.26, 12.29, 0.86], [0.37, 0.08, 12.02], [12.05, 9.32, 3.78], [6.97, 10.24, 2.11], [2.25, 1.52, 12.23], [8.57, 4.13, 8.09], [10.53, 10.24, 0.14], [3.49, 1.22, 1.54], [7.1, 0.48, 0.35], [3.32, 5.7, 5.19], [10.66, 10.17, 10.51], [4.19, 5.01, 11.69], [5.47, 8.07, 11.28], [1.38, 8.84, 0.72], [3.63, 11.58, 1.62], [10.0, 12.46, 7.04], [9.17, 0.47, 1.5], [8.65, 7.96, 3.51], [6.54, 6.69, 9.7], [1.14, 4.24, 9.47], [12.36, 2.51, 6.46], [6.54, 0.47, 8.75], [6.64, 10.89, 9.35]]}}, "density": {"method": "It's an input.", "g_per_cm3": 2.1}, "pressure": {"method": "The static pressure at that density, in r²SCAN+rVV10 by our DFT code.", "known_error": "It was within 1.5 GPa of VASP's in 19 films. It depends on the quench, and isn't a prediction of a deposited film's stress.", "gpa": 2.4}, "thermal_conductivity": {"method": "Calculated by the harmonic theory of Allen and Feldman, in r²SCAN+rVV10 without spin, by our plane-wave PAW DFT code. That relaxed the cell's atoms again at its volume, to 0.003 eV/Å, and found its force constants by perturbation theory, at 500 eV and the k-point (¼, ¼, ¼). They were interpolated to 4×4×4 wavevectors. The long-ranged forces of the Born charges are left out in this cell, where the filled and empty levels at that k-point, which may be a defect's, lie within 0.5 eV, and the levels there are smeared by 0.05 eV. A mode's diffusivity sums its couplings to the others by the heat flux, and we gave that sum's delta function a Gaussian's standard deviation of 1.1 meV, which is four spacings of the lower half of the modes. The modes have Bose–Einstein statistics, and the structure is frozen at every temperature. Anharmonicity, the long free paths of sound waves, any electrons' heat and a film's interfaces are left out.", "known_error": "It failed its check, and can read far too low. For 17 films of silicon nitride, silicon and carbon at room temperature, it gave a median 0.7 of the measured value, and 0.4 to 1.0 for eight in ten. It told them apart no better than one constant does. Hydrogenated silicon came out at a third of the measured value, and a bulk diamond-like carbon at under a tenth. Three carbon films read 0.8 to 1.5 at room temperature, and 0.4 to 0.9 at 100 K.", "cautions": ["Some of these results are doubtful; see the notes after them."], "at_300_k_w_per_m_k": 0.52, "along_x_y_and_z_at_300_k_w_per_m_k": [0.569, 0.471, 0.521], "by_temperature_w_per_m_k": {"100 K": 0.323, "150 K": 0.412, "200 K": 0.466, "250 K": 0.499, "300 K": 0.52, "400 K": 0.545, "500 K": 0.558, "600 K": 0.566}, "notes_on_the_results": {"cautions": ["In this cell, halving or doubling the Gaussian changes the value at 100 K by 10%."]}}, "run_times": ["r²SCAN+rVV10 relaxation, perturbation theory and Allen–Feldman sums in our DFT code (123 atoms): 1,911 s on 16 vCPUs (AMD EPYC)."]}